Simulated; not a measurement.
{"formula": "C4H2N2NiO5S", "space_group": "P2_1", "property": "Bader charges", "method": {"name": "r²SCAN+rVV10, with Bader's analysis of the density", "program": "our DFT code", "known_error": "In our tests on over 100 crystals, our DFT code's and VASP's mean charges of an element differed by 0.01 e in the median, and by about 0.3 e at most, in perchlorates, where our DFT code's match a calculation with all the electrons."}, "notes": ["Sites are numbered by element in the order of the structure's list, and are given only where an element's atoms differ by 0.05 e or more.", "A Bader charge is not an oxidation state: in a salt it's usually smaller, and in an alloy it also counts how the atoms share the space.", "Our own script averages the atoms' charges, and gives any maximum of the density on a bond between two like atoms of a non-metal or metalloid to those atoms.", "The remaining notes are on the crystal's structure and ground state.", "Without a U, the gap in r²SCAN+rVV10 of a compound with moments on an open d shell can be several times too narrow.", "r²SCAN+rVV10 can choose the wrong magnetic order, or give one to a crystal that really has none."], "values": {"mean_charges_e": {"Ni": 1.36, "C": 1.18, "O": -1.24, "N": -1.35, "H": 0.64, "S": 1.54}, "charges_of_unlike_sites_e": {"C1": 1.82, "C2": 0.58, "C3": 1.79, "C4": 0.57, "C5": 0.53, "C6": 0.54, "C7": 1.82, "C8": 1.78, "S1": 1.58, "S2": 1.5}, "mean_basin_volumes_Å3": {"Ni": 8.8, "C": 6.6, "O": 15.5, "N": 12.7, "H": 1.5, "S": 18.5}}, "structure": {"cell": {"a": 7.037, "b": 7.018, "c": 12.971, "beta": 91.44}, "sites": [["Ni", "2a", 0.2054, 0, 0.3191], ["Ni", "2a", 0.2795, 0.996, 0.8201], ["C", "2a", 0.0917, 0.6901, 0.192], ["C", "2a", 0.1904, 0.824, 0.121], ["C", "2a", 0.2026, 0.6588, 0.9352], ["C", "2a", 0.228, 0.8133, 0.0146], ["C", "2a", 0.4029, 0.9243, 0.5103], ["C", "2a", 0.4195, 0.9302, 0.6191], ["C", "2a", 0.4235, 0.3703, 0.3064], ["C", "2a", 0.451, 0.407, 0.5717], ["O", "2a", -0.0052, 0.5601, 0.152], ["O", "2a", 0.0646, 0.5866, 0.6718], ["O", "2a", 0.1064, 0.7304, 0.2868], ["O", "2a", 0.1745, 0.4916, 0.9601], ["O", "2a", 0.2212, 0.717, 0.8425], ["O", "2a", 0.2806, 0.3913, 0.5481], ["O", "2a", 0.289, 0.2762, 0.3404], ["O", "2a", 0.3585, 0.2721, 0.8295], ["O", "2a", 0.4491, 0.4145, 0.2134], ["O", "2a", 0.4811, 0.9189, 0.3361], ["N", "2a", 0.2259, 0.9624, 0.4771], ["N", "2a", 0.2351, 0.993, 0.1613], ["N", "2a", 0.257, 0.9816, 0.6621], ["N", "2a", 0.3002, 0.9752, 0.9798], ["H", "2a", 0.1276, 0.6221, 0.7379], ["H", "2a", 0.1477, 0.4957, 0.6359], ["H", "2a", 0.2751, 0.3586, 0.8681], ["H", "2a", 0.4024, 0.3366, 0.767], ["S", "2a", 0.0916, 0.0106, 0.5734], ["S", "2a", 0.3179, 0.1317, 0.0719]], "relaxed_in": "r²SCAN+rVV10", "starting_structure": "a measured one from the Crystallography Open Database"}, "ground_state": {"method": "r²SCAN+rVV10", "program": "our DFT code", "energy_above_hull_meV_per_atom": 178, "magnetic_order": "antiferromagnetic"}, "run_times": {"this_property": ["Our DFT code, r²SCAN+rVV10 single point with Bader charges (60 atoms, 64 k-points, spin-polarised): 4.0 min on 16 vCPUs (AMD EPYC)."]}}